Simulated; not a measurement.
{"formula": "La3Ni2O7", "space_group": "Cmcm", "property": "orbital make-up of the electronic states", "method": {"name": "r²SCAN+U (U = 2.4 eV on Ni), with Löwdin's projections of the states", "program": "our DFT code", "known_error": "In our tests on eleven compounds of Cr to Ni, VASP's U, which acts on other orbitals than our DFT code's, gave the d states 1 to 9 points more of the valence edge, in one made the lowest empty state another band's, and moved the d states' centre up by up to 0.4 eV and the anion's p down by up to 0.6 in the five where those were compared, while another choice of orbitals often changes a share by 10 to 60% of itself."}, "notes": ["Our DFT code projects the states on free atoms' orbitals, made orthogonal by Löwdin's method, and our own script averages over energy, so counts and shares are approximate.", "A shell's centre is the mean energy of the middle 80% of its filled states, over all its element's atoms, and its marks are the means around their 10% and 90% points. Its count includes its share of the bonds, so a formally empty shell has one too.", "What a shell has below the lowest energy that is counted, as in the 2s bands of N, O and F, is left out, so its count can be short.", "Energies are from the Fermi level, and states are counted down to −12 eV. A shell may have gaps between its marks, so its centre is a mean and needn't be a level. Weight in a distant band can pull a mark far out, and the centre too.", "The U lowers the filled states of the shell that it acts on and raises the empty ones, so these figures depend on its size.", "Densities of states are of both spins, and are converged to about 5%, except beside narrow peaks and in dips. Those at the Fermi level are averaged over about 0.1 eV, so beside a steep edge they take in its tail.", "The rest of the states lies in shells that aren't named, such as most elements' outer s, or in no orbital, as between the atoms. Most metals' empty p shells aren't projected on, so their neighbours' counts and shares take in part of that weight.", "The d shell of La is wide enough to take in part of the neighbours' states, so its weight in the filled states and at the Fermi level can be too high.", "The f shell of La is empty in the free atom, so its count is mixed in from other states, and its weight in the filled states and at the Fermi level depends much on the projection.", "The remaining notes are on the crystal's structure and ground state.", "r²SCAN+U can choose the wrong magnetic order, or give one to a crystal that really has none."], "caution": "The crystal's structure or ground state is in some doubt; see the notes after the results.", "structure": {"cell": {"a": 20.246, "b": 5.532, "c": 5.43}, "sites": [["La", "4c", 0, 0.2512, 0.25], ["La", "8g", 0.1796, 0.239, 0.25], ["Ni", "8g", 0.0973, 0.748, 0.25], ["O", "4c", 0, 0.6854, 0.25], ["O", "8e", 0.0871, 0, 0], ["O", "8e", 0.3915, 0, 0], ["O", "8g", 0.2038, 0.7969, 0.25]], "relaxed_in": "r²SCAN+U (U = 2.4 eV on Ni)", "starting_structure": "a measured one from the Crystallography Open Database"}, "values": {"filled_shells": {"La 5d": {"electrons_per_atom": 1.2, "centre_eV": -3.57, "lower_mark_eV": -5.5, "upper_mark_eV": -1.9}, "La 4f": {"electrons_per_atom": 0.2, "centre_eV": -2.7, "lower_mark_eV": -4.9, "upper_mark_eV": -1.5}, "Ni 3d": {"electrons_per_atom": 8.1, "centre_eV": -3.79, "lower_mark_eV": -6.0, "upper_mark_eV": -1.5}, "O 2p": {"electrons_per_atom": 4.9, "centre_eV": -3.15, "lower_mark_eV": -5.6, "upper_mark_eV": -1.5}}, "states_at_the_fermi_level_per_eV_per_atom": 0.12, "mean_states_per_eV_per_atom_in_ranges_from_the_fermi_level": {"−1.5 to 0 eV": 0.27, "−0.3 to 0 eV": 0.11, "0 to 0.3 eV": 0.1, "0 to 1.5 eV": 0.055}, "shares_at_the_fermi_level_percent": {"O 2p": 65, "Ni 3d": 28, "La 5d": 2, "La 4f": 1, "the rest": 3}, "states_at_the_fermi_level_per_eV_per_atom_of_its_element": {"La 5d": 0.009, "La 4f": 0.006, "Ni 3d": 0.21, "O 2p": 0.14}}, "ground_state": {"method": "r²SCAN+U", "program": "our DFT code", "energy_above_hull_meV_per_atom": 5, "magnetic_order": "ferromagnetic", "kind_of_order_is_decided_in_this_method": false}, "notes_on_the_results": {"notes": ["Within 1.5 eV of the Fermi level the density of states, per eV and atom and averaged over about 0.1 eV, is highest (1.18) at the lower end of that range. Within 1.5 eV of the Fermi level it is lowest (0.000) at the upper end of that range.", "The remaining notes are on the crystal's structure and ground state.", "The magnetic order is undecided, since the lowest states are too close to rank with confidence.", "The electrons with a U may settle in several states, and this is the lowest that a search found in this cell.", "The ground state's Fermi level lies about 1.4 eV below a gap of about 0.6 eV, with 2 holes between them for every 24 atoms.", "The crystal comes out as a metal with its U, which suits insulators: a U favours moments, and an order of charges or orbitals that would open a gap can be missed."]}, "run_times": {"this_property": ["Our DFT code, r²SCAN+U single point with density of states (24 atoms, 7×7×7 k-mesh, 12×12×12 k-mesh for the density of states, spin-polarised): 3.5 min on 16 vCPUs (AMD EPYC)."]}}